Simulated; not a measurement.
{"property": "binding energies and charge levels of a defect pair", "host": "α-Al₂O₃", "formula": "Al2O3", "space_group": "R-3c", "defect": "Ca on a site of Al next to Ca on a site of Al", "symbol": "Ca_Al–Ca_Al", "method": "The defects' values and the gaps are calculated by DFT, and not measured. The main ones are the hybrid HSE06's, with PBE0's and r²SCAN's beside them where those were obtained. The program is the DFT code, a plane-wave PAW code, at 420 eV, with one mean-value k-point in each supercell. In every functional the cell is held at r²SCAN's lattice, and the host's sites and the distances between them are r²SCAN's. At each charge r²SCAN relaxed many starts in the small cell (sites, bonds made or broken, spins and random moves), and the best of those in the main cell. HSE06 then relaxed the best few at the charges that might be stable, with further starts where a carrier might settle on one atom. PBE0, whose gap is wider, relaxed HSE06's lowest states again. Charged cells have Kumagai and Oba's correction (Phys. Rev. B 89, 195205), by our own code, with the static permittivity. Band edges are the perfect crystal's in the same functional, a hybrid's from a coarse mesh plus r²SCAN's change to a fine one, and they aren't shifted to the measured gap. As a check of the size, r²SCAN's lowest structures were relaxed again in the large cell. There is no spin–orbit coupling, dispersion term or vibrational energy. Each run's spin is collinear and fixed. Open shells with no net spin were tried only on dangling bonds in a covalent crystal, or where some moments had turned over by themselves. Holes on separate anions were mostly tried only with parallel spins, so their net spin is undecided.", "known_error": "Against 60 measured levels of pairs, most of them in Si and none a deep one in an oxide, this method's HSE06 missed by 0.09 eV on average and by at most 0.42, so close levels or spins may be in the wrong order, and 14 of the 60 came out metastable or at or beyond a band's edge. Against 18 measured binding energies HSE06 missed by 0.21 eV on average and by at most 0.74, nearly always binding too strongly. Other functionals' values weren't checked against measurements. Levels in wide-gap oxides and nitrides are probably less sure, since they move with the share of exact exchange. The large cell moved about 95% of r²SCAN's levels and bindings by 0.09 eV or less, though it tends to move a layered host's further. Searching 61 defects again, with three times the random moves, found a lower state in HSE06 for 5 of them, by 0.2 to 0.5 eV, and at 7 of 183 stable charges.", "definitions": "The two parts are nearest neighbours of their kinds of site, and an interstitial lies beside its partner or on an atom beside it. A binding energy is the separate parts' energy less the pair's, so it's positive where they attract. At a fixed charge the parts share it in the cheapest way that their counted states allow, which may leave a hole (h⁺) or an electron (e⁻) to the crystal. At a given Fermi level each has its own stable charge, and electrons come and go at that level. A neutral defect is the lowest of its neutral state and its charged ones with their carriers given to the crystal, at the band's edge or self-trapped. Each charge has the lowest sites, shape and spin that were found for it, so a level may join states on unlike sites. Levels are thermodynamic. Stable charges, structures and unlabelled values are HSE06's. A level at or just beyond an edge is of a localised state, and may lie inside the real gap, above all where HSE06's is too narrow. Another functional's values are for the same charges, from its own valence band, and may lie outside its own gap. They're left out where no such state was obtained in it, or its lowest isn't counted. A state isn't counted if a carrier has over 30% of its weight spread on the far half of the atoms, so shallow, hydrogen-like levels are missing, and such a donor or acceptor shows as charged across the gap. Nor is one in which the host breaks down at an extreme charge, by joining its anions with more holes than the parts bring or by further atoms leaving their sites, though most that have a milder charge's shape do count, as do most pairs with v_O at +2. Such states weren't searched in full. A state's energy is its cell's less the perfect cell's, with its electrons exchanged at the valence band's top and no reservoir for its atoms. Its nearest atoms are in Å from its middle. An atom's moment is the spin in its share of the cell, which can be a neighbour's dangling bond's. A small v is a vacancy.", "notes_with_values_in_HSE06_unless_they_name_another_method": ["Some of these results are doubtful; see the notes after them."], "band_gap_eV": {"HSE06": 8.11, "PBE0": 8.86, "r2SCAN": 7.14}, "binding_energies": {"at_fixed_charge": [{"reaction": "Ca_Al(+1) + Ca_Al(+1) → Ca_Al–Ca_Al(+2)", "doubt": "Undecided, since in HSE06 it would move by +1.2 eV with the rearranged states that aren't counted.", "binding_eV": {"HSE06": 0.66, "PBE0": 0.67, "r2SCAN": 0.11, "r2SCAN_in_the_large_cell": 0.19}}, {"reaction": "Ca_Al(0) + Ca_Al(+1) → Ca_Al–Ca_Al(+1)", "binding_eV": {"HSE06": 1.01, "PBE0": 1.02, "r2SCAN": 0.44, "r2SCAN_in_the_large_cell": 0.46}}, {"reaction": "Ca_Al(0) + Ca_Al(0) → Ca_Al–Ca_Al(0)", "binding_eV": {"HSE06": 0.94, "PBE0": 0.95, "r2SCAN": 0.43, "r2SCAN_in_the_large_cell": 0.44}}, {"reaction": "Ca_Al(-1) + Ca_Al(0) → Ca_Al–Ca_Al(-1)", "binding_eV": {"HSE06": 0.44, "PBE0": 0.43, "r2SCAN": 0.42, "r2SCAN_in_the_large_cell": 0.41}}, {"reaction": "Ca_Al(-1) + Ca_Al(-1) → Ca_Al–Ca_Al(-2)", "binding_eV": {"HSE06": -0.41, "PBE0": -0.41, "r2SCAN": -0.39, "r2SCAN_in_the_large_cell": -0.39}}], "by_fermi_level_in_HSE06": [{"fermi_level": "the valence band's top", "reaction": "Ca_Al(+2) + Ca_Al(+2) + 2 e⁻ → Ca_Al–Ca_Al(+2)", "doubt": "Undecided, since in HSE06 it would move by +1.2 eV with the rearranged states that aren't counted.", "binding_eV": {"HSE06": 0.17}}, {"fermi_level": "mid-gap", "reaction": "Ca_Al(-1) + Ca_Al(-1) → Ca_Al–Ca_Al(-2)", "binding_eV": {"HSE06": -0.41}}, {"fermi_level": "the conduction band's bottom", "reaction": "Ca_Al(-1) + Ca_Al(-1) → Ca_Al–Ca_Al(-2)", "binding_eV": {"HSE06": -0.41}}], "between_neutral_defects_in_HSE06": {"binding_eV": {"HSE06": 0.94}, "with_their_carriers_in_the_crystal": []}, "further_apart_in_r2SCAN": {"charge": -2, "about": "Some pairings beyond nearest neighbours, on the nearest pair's kinds of site, each relaxed once at its spin, with no search. A negative energy means that it's bound more strongly.", "pairings": [{"sites_apart_Å": 3.85, "energy_above_the_nearest_pair_eV": {"r2SCAN": -0.07}}]}}, "stable_charges_in_HSE06": [2, 1, 0, -1, -2], "charge_transition_levels": [{"transition": "(+2/+1)", "above_valence_band_eV": {"HSE06": 0.3, "PBE0": 0.67, "r2SCAN": -0.25, "r2SCAN_in_the_large_cell": -0.18}, "below_conduction_band_in_HSE06_eV": 7.81}, {"transition": "(+1/0)", "above_valence_band_eV": {"HSE06": 0.7, "PBE0": 1.09, "r2SCAN": 0.09, "r2SCAN_in_the_large_cell": 0.1}, "below_conduction_band_in_HSE06_eV": 7.4}, {"transition": "(0/-1)", "above_valence_band_eV": {"HSE06": 1.5, "PBE0": 1.88, "r2SCAN": 0.45, "r2SCAN_in_the_large_cell": 0.46}, "below_conduction_band_in_HSE06_eV": 6.61}, {"transition": "(-1/-2)", "above_valence_band_eV": {"HSE06": 1.84, "PBE0": 2.22, "r2SCAN": 1.23, "r2SCAN_in_the_large_cell": 1.24}, "below_conduction_band_in_HSE06_eV": 6.27}], "parts_alone": {"Ca_Al": {"stable_charges_in_HSE06": [2, 1, 0, -1], "charge_transition_levels": [{"transition": "(+2/+1)", "above_valence_band_eV": {"HSE06": 0.24, "PBE0": 0.63, "r2SCAN": -0.27, "r2SCAN_in_the_large_cell": -0.23}, "below_conduction_band_in_HSE06_eV": 7.86}, {"transition": "(+1/0)", "above_valence_band_eV": {"HSE06": 0.64, "PBE0": 1.02, "r2SCAN": 0.08, "r2SCAN_in_the_large_cell": 0.08}, "below_conduction_band_in_HSE06_eV": 7.47}, {"transition": "(0/-1)", "above_valence_band_eV": {"HSE06": 0.99, "PBE0": 1.37, "r2SCAN": 0.43, "r2SCAN_in_the_large_cell": 0.43}, "below_conduction_band_in_HSE06_eV": 7.12}]}}, "states": [{"method": "HSE06", "charge": 2, "stable_for_fermi_levels_eV": [0.0, 0.3], "net_spin_μB": 2, "structure": "One Ca lies 0.67 Å from a 6-fold site of Al, with 9 O at 2.04 to 2.86 Å. One Ca lies 0.49 Å from a 6-fold site of Al, with 7 O at 2.09 to 2.83 Å. Those two atoms are 3.02 Å apart. Of the host's other atoms, these have drawn together: O–O from 2.53 to 1.46 Å. Of the host's other atoms, these have drawn apart: Al–O from 1.86 to 2.55 Å. Its largest moments, in μB, are 0.48 on O, 0.46 on O, 0.46 on O and 0.44 on O.", "energy_eV": {"HSE06": -2550.428}, "of_which_Kumagai_Oba_correction_eV": 0.878, "nearest_atoms": ["Ca 0.07 1.28 -0.81", "Ca -0.07 -1.28 0.81", "O 1.11 3.02 -0.98", "O -1.98 1.48 -1.07", "O 1.95 -1.53 1.24", "O 0.99 -0.59 -1.06", "O -1.15 -3.09 1.22", "O -0.95 0.73 1.20", "O -1.48 -1.37 -1.05", "O -0.94 2.19 1.16", "O 0.83 -2.71 -0.96", "O 1.50 1.34 1.26", "O -3.05 -4.03 1.10"], "next_state_found": {"method": "HSE06", "higher_by_eV": {"HSE06": 0.58}, "net_spin_μB": 4, "structure": "One Ca lies 0.37 Å from a 6-fold site of Al, with 6 O at 2.09 to 2.34 Å. One Ca lies 0.74 Å from a 6-fold site of Al, with 9 O at 2.05 to 2.83 Å. Those two atoms are 3.65 Å apart. Its largest moments, in μB, are 0.78 on O, 0.52 on O, 0.52 on O, 0.50 on O, 0.46 on O and 0.39 on O."}}, {"method": "HSE06", "charge": 1, "stable_for_fermi_levels_eV": [0.3, 0.7], "net_spin_μB": 1, "structure": "One Ca lies 0.68 Å from a 6-fold site of Al, with 9 O at 2.04 to 2.84 Å. One Ca lies 0.51 Å from a 6-fold site of Al, with 7 O at 2.07 to 2.86 Å. Those two atoms are 2.98 Å apart. Of the host's other atoms, these have drawn together: O–O from 2.53 to 1.46 Å. Of the host's other atoms, these have drawn apart: Al–O from 1.86 to 2.53 Å. Its largest moments, in μB, are 0.49 on O and 0.43 on O.", "energy_eV": {"HSE06": -2550.133}, "of_which_Kumagai_Oba_correction_eV": 0.299, "nearest_atoms": ["Ca 0.05 1.25 -0.81", "Ca -0.05 -1.25 0.81", "O 1.10 2.99 -0.98", "O -1.04 -3.02 1.21", "O -2.00 1.44 -1.06", "O 1.96 -1.56 1.25", "O 1.00 -0.61 -1.07", "O -0.97 0.73 1.21", "O -1.48 -1.40 -1.05", "O -0.95 2.18 1.17", "O 0.85 -2.72 -0.99", "O 1.49 1.30 1.27"], "next_state_found": {"method": "HSE06", "higher_by_eV": {"HSE06": 0.07}, "net_spin_μB": 1, "structure": "One Ca lies 0.59 Å from a 6-fold site of Al, with 9 O at 2.09 to 2.90 Å. One Ca lies 0.63 Å from a 6-fold site of Al, with 9 O at 2.03 to 2.83 Å. Those two atoms are 3.40 Å apart. Of the host's other atoms, these have drawn together: O–O from 2.53 to 1.45 Å. Of the host's other atoms, these have drawn apart: Al–O from 1.86 to 2.55 Å. Its largest moments, in μB, are 0.77 on O."}}, {"method": "HSE06", "charge": 0, "stable_for_fermi_levels_eV": [0.7, 1.5], "net_spin_μB": 0, "structure": "One Ca lies 0.42 Å from a 6-fold site of Al, with 6 O at 2.09 to 2.43 Å. One Ca lies 0.60 Å from a 6-fold site of Al, with 9 O at 2.04 to 2.85 Å. Those two atoms are 3.53 Å apart. Of the host's other atoms, these have drawn together: O–O from 2.53 to 1.46 Å. Of the host's other atoms, these have drawn apart: Al–O from 1.86 to 2.60 Å.", "energy_eV": {"HSE06": -2549.428}, "of_which_Kumagai_Oba_correction_eV": 0, "nearest_atoms": ["Ca -0.04 -1.30 -1.19", "Ca 0.04 1.30 1.19", "O 0.92 3.12 1.48", "O 1.10 -0.44 1.39", "O -2.01 1.17 1.51", "O 1.96 -1.64 -0.72", "O -1.05 -3.07 -0.69", "O -0.99 0.66 -0.74", "O -1.51 -1.47 -2.96", "O 0.76 -0.14 -3.02", "O -0.94 2.12 -0.78", "O 0.79 -2.76 -2.95", "O 1.49 1.22 -0.84"], "next_state_found": {"method": "HSE06", "higher_by_eV": {"HSE06": 0.48}, "net_spin_μB": 2, "structure": "One Ca lies 0.35 Å from a 6-fold site of Al, with 6 O at 2.09 to 2.33 Å. One Ca lies 0.41 Å from a 6-fold site of Al, with 6 O at 2.05 to 2.40 Å. Those two atoms are 3.48 Å apart. Its largest moments, in μB, are 0.50 on O, 0.49 on O, 0.43 on O and 0.42 on O."}}, {"method": "HSE06", "charge": -1, "stable_for_fermi_levels_eV": [1.5, 1.84], "net_spin_μB": 1, "structure": "One Ca lies 0.33 Å from a 6-fold site of Al, with 6 O at 2.08 to 2.34 Å. One Ca lies 0.40 Å from a 6-fold site of Al, with 6 O at 2.05 to 2.40 Å. Those two atoms are 3.49 Å apart. Its largest moments, in μB, are 0.50 on O and 0.43 on O.", "energy_eV": {"HSE06": -2547.932}, "of_which_Kumagai_Oba_correction_eV": 0.013, "nearest_atoms": ["Ca -0.02 -1.33 -1.12", "Ca 0.02 1.33 1.12", "O 0.89 3.11 1.61", "O 1.10 -0.37 1.55", "O 1.97 -1.59 -0.57", "O -2.00 1.21 1.64", "O -1.07 -3.04 -0.55", "O -1.02 0.48 -0.65", "O 0.72 -0.06 -2.87", "O -1.54 -1.45 -2.84", "O 0.79 -2.72 -2.83", "O 1.51 1.26 -0.69", "O -0.76 2.66 -0.72"], "next_state_found": {"method": "HSE06", "higher_by_eV": {"HSE06": 0.52}, "net_spin_μB": 1, "structure": "One Ca lies on a 6-fold site of Al, with 6 O at 2.06 to 2.33 Å. One Ca lies on a 6-fold site of Al, with 6 O at 2.06 to 2.33 Å. Those two atoms are 2.95 Å apart. Its largest moments, in μB, are 0.30 on O, 0.28 on O, 0.14 on O and 0.13 on O."}}, {"method": "HSE06", "charge": -2, "stable_for_fermi_levels_eV": [1.84, 8.11], "net_spin_μB": 0, "structure": "One Ca lies on a 6-fold site of Al, with 6 O at 2.07 to 2.32 Å. One Ca lies on a 6-fold site of Al, with 6 O at 2.05 to 2.31 Å. Those two atoms are 3.47 Å apart.", "energy_eV": {"HSE06": -2546.093}, "of_which_Kumagai_Oba_correction_eV": 0.369, "nearest_atoms": ["Ca -1.19 -0.67 1.07", "Ca 1.19 0.67 -1.07", "O -0.80 0.70 -0.59", "O -2.26 -2.33 1.71", "O -2.05 1.10 1.74", "O 2.35 -0.95 -0.46", "O 2.09 2.45 -0.45", "O 0.81 -0.80 1.67", "O 0.40 -0.61 -2.78", "O -0.33 -1.98 -0.60", "O 2.76 0.65 -2.76", "O 0.49 2.06 -2.78", "O -2.77 -0.79 -0.63"], "next_state_found": {"method": "HSE06", "higher_by_eV": {"HSE06": 0.07}, "net_spin_μB": 0, "structure": "One Ca lies on a 6-fold site of Al, with 6 O at 2.06 to 2.32 Å. One Ca lies on a 6-fold site of Al, with 6 O at 2.06 to 2.32 Å. Those two atoms are 2.89 Å apart."}}], "search": {"charges_tried": [-4, -3, -2, -1, 0, 1, 2], "r2SCAN_relaxations_in_the_small_cell": 449, "r2SCAN_relaxations_in_the_main_cell": 55, "HSE06_relaxations": 38}, "host_crystal": {"lattice": "relaxed in r²SCAN", "primitive_cell_Å": ["-4.7587 0.0000 0.0000", "2.3794 -4.1212 0.0000", "-2.3794 1.3737 4.3315"], "atoms_Å": ["Al -4.7587 0.0000 1.9243", "Al 0.0000 -2.7474 2.4072", "Al -2.3794 -1.3737 0.2415", "Al -2.3794 -1.3737 4.0901", "O -3.3008 0.0000 3.2487", "O -1.4579 -2.7474 1.0829", "O -3.1083 -2.8586 3.2487", "O -1.6504 0.1112 1.0829", "O -0.7289 -1.2626 3.2487", "O -4.0298 -1.4849 1.0829"], "static_permittivity_in_r2SCAN_xx_yy_zz": [9.3, 9.3, 11.3], "supercells": {"small": {"atoms": 80, "nearest_image_Å": 9.5}, "main": {"atoms": 190, "nearest_image_Å": 12.7, "matrix": [[-2, -3, -1], [0, 2, -1], [3, 0, -1]], "k_point": [0.23, -0.23, -0.25]}, "large": {"atoms": 380, "nearest_image_Å": 16.1}}}, "notes_on_the_results": {"notes_with_values_in_HSE06_unless_they_name_another_method": ["Ca_Al–Ca_Al(+2) has more bonds between the host's anions than at -2, so its further holes may be held by the rearranged host as much as by the defect.", "Ca_Al–Ca_Al(+1) has more bonds between the host's anions than at -2, so its further holes may be held by the rearranged host as much as by the defect.", "Ca_Al–Ca_Al(+2) has a state in which atoms of the host have joined or left their sites to take the further holes, which isn't counted. It would lie under the less positive charges for a Fermi level below 1.08 eV. The state that is given lies 1.17 eV above it.", "Ca_Al(+2) has another spin within 0.1 eV, so its spin is undecided."]}, "run_times": ["search of many r²SCAN relaxations, four at a time, in the small cell, 8 runs (80 atoms): 514 to 1,530 s each on 16 vCPUs (AMD EPYC).", "r²SCAN relaxation, in the main cell, 57 runs: 32 to 301 s each on 8 vCPUs (AMD EPYC, Intel Xeon).", "HSE06 band edges, in the primitive cell (10 atoms): 9 s on 32 vCPUs (AMD EPYC).", "r²SCAN band edges, in the primitive cell, 2 runs (10 atoms): 8 to 29 s each on 32 vCPUs (AMD EPYC).", "HSE06 relaxation, in the main cell, 39 runs: 5 to 26 s each on one H100.", "r²SCAN relaxation, in the large cell: 32 s on 32 vCPUs (AMD EPYC).", "r²SCAN relaxation, in the large cell, 5 runs: 5 to 17 s each on one H100.", "PBE0 relaxation, in the main cell, 6 runs: 5 to 10 s each on one H100.", "PBE0 band edges, in the primitive cell (10 atoms): 10 s on 32 vCPUs (AMD EPYC)."]}